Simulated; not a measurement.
{"formula": "Y5BiTe4", "space_group": "Immm", "property": "optical response and colour of a metal", "method": {"name": "r²SCAN+rVV10", "program": "dft", "known_error": "In our tests on 21 metals, its reflectance near 633 nm missed the measured one by 4 percentage points in the median, but by 19 to 28 in copper, TiN and AuAl₂, and in an earlier test by 38 in VN."}, "notes": ["The spectrum is that of independent particles, without local fields or spin–orbit coupling. The free electrons' damping isn't calculated, but taken as 0.1 eV. The transitions between bands are smeared by 0.1 eV, and their lifetimes, which would smooth peaks and dips, are left out.", "A reflectance is a flat surface's at normal incidence, and the colour is that of its mirror reflection in daylight. They and ε are means over polarisations. The film is free-standing and has that mean ε, and the sunlight is AM1.5G. The sphere is far smaller than the wavelength, and a value for a range is a mean over photon energy. The dip is the lowest clear local minimum from 390 to 750 nm, and its place is only rough.", "The lowest plasmon is taken as the first energy at which ε₁ rises through zero with an ε₂ under 2, or under 5 if that zero is sharp. The strongest peak of energy loss can lie far higher. Over 8 eV ε₁ often grazes zero, so the plasmon can be many eV wide, and another zero could have counted. Its energy hasn't been tested against measurement."], "values": {"unscreened_plasma_energy_of_free_electrons_eV": 4.89, "least_unscreened_plasma_energy_over_polarisations_eV": 4.47, "polarisation_of_plasmon_and_onset": "along b", "lowest_plasmon_eV": 15.78, "interband_onset_eV": null, "reflectance_percent": {"450 nm": 25, "550 nm": 20, "633 nm": 17, "650 nm": 17}, "permittivity_at_633_nm": {"ε1": 2.0, "ε2": 3.3}, "dip_in_reflectance": {"wavelength_nm": 640, "reflectance_percent": 17}, "interband_ε2": {"0.5 eV": 13, "0.75 eV": 3.9, "1 eV": 2.4, "1.25 eV": 1.9, "1.5 eV": 1.9, "2 eV": 3.1, "3 eV": 5.6, "5 eV": 9.5}, "colour_CIELAB": {"L*": 52, "a*": -1, "b*": -8, "C*": 8}, "sunlight_absorbed_by_an_opaque_piece_percent": 50, "daylight_through_a_10_nm_film_percent": 66, "width_of_hyperbolic_range_eV": 0.0, "absorption_of_a_small_sphere_in_water_um2_per_um3": {"400 to 700 nm": 16, "700 to 1350 nm": 23}, "mean_interband_ε2_from_800_to_2500_nm": 3.5}, "structure": {"cell": {"a": 4.363, "b": 6.168, "c": 21.82}, "sites": [["Y", "2a", 0, 0, 0], ["Y", "4i", 0, 0, 0.2002], ["Y", "4i", 0, 0, 0.3993], ["Bi", "2d", 0.5, 0, 0.5], ["Te", "4j", 0.5, 0, 0.1004], ["Te", "4j", 0.5, 0, 0.2995]], "relaxed_in": "r²SCAN+rVV10", "starting_structure": "a calculated one from the Alexandria database"}, "ground_state": {"method": "r²SCAN+rVV10", "program": "dft", "energy_above_hull_meV_per_atom": 23, "magnetic_order": "none"}, "notes_on_the_results": {"notes": ["The free electrons' plasma energy is 4.89 eV (4.9 along a, 5.3 along b and 4.5 along c). The plasmon is given for light polarised along b, where the crystal conducts best. That polarisation's ε₁ first rises through zero at 1.76 eV, but with an ε₂ of 2.8 that is too damped to count as a plasmon. With such a loss a zero counts only if its width is under a fifth of its energy, and this one's width is 0.48 eV. The lowest zero that is sharp, or has little loss, is the plasmon at 15.78 eV.", "Up to 8 eV, the mean ε₂ of the transitions between bands has a local peak of 9.5 at 4.9 eV. For light polarised along b, the ε₂ of the transitions between bands is already over 1 at 0.3 eV, the lowest energy that is looked at, so no onset is given. A clear window, in which it stays under 1 just above the plasmon, is looked for only where the plasmon lies under 5 eV.", "At 633 nm, depending on the polarisation, it reflects 19% along a, 16% along b and 16% along c, a contrast of 3 points.", "Between 0.5 and 5 eV, a small sphere of it in water absorbs with its most prominent peak at 1.53 eV, where its cross-section for each volume is 63 μm² per μm³ and ε is −3.4 + 2.5i for the polarisation that absorbs most. The sphere's plasmon needs ε₁ near −3.5 and a small ε₂.", "From 5.89 eV to 6.05 eV, ε₁ is negative for one polarisation and positive for another. But to count as hyperbolic it has to be larger in size than ε₂ in both, and no such range is 0.05 eV wide. Within that stretch it comes nearest at 6.00 eV, where ε is −0.27 + 8.1i along a, 0.33 + 8.9i along b and 0.34 + 9.0i along c."]}, "run_times": {"this_property": ["r²SCAN+rVV10 single point with independent-particle optics (10 atoms, 240 k-points, 120-point k-mesh for the optics, 175 bands, k·p interpolation between the k-points): 49 s on 16 vCPUs (AMD EPYC)."]}}